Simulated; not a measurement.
{"formula": "BaSrAu", "space_group": "C2/m", "property": "Bader charges", "method": {"name": "r²SCAN+rVV10, with Bader's analysis of the density", "program": "our DFT code", "known_error": "In our tests on over 100 crystals, our DFT code's and VASP's mean charges of an element differed by 0.01 e in the median, and by about 0.3 e at most, in perchlorates, where our DFT code's match a calculation with all the electrons."}, "notes": ["A Bader charge is not an oxidation state: in a salt it's usually smaller, and in an alloy it also counts how the atoms share the space.", "Our own script averages the atoms' charges, and gives any maximum of the density on a bond between two like atoms of a non-metal or metalloid to those atoms.", "Electrons between the atoms, as in an electride, count as an atom's unless the density has a maximum there.", "The values leave out spin–orbit coupling."], "caution": "The crystal's structure or ground state is in some doubt; see the notes after the results.", "structure": {"cell": {"a": 16.788, "b": 4.597, "c": 7.983, "beta": 118.59}, "sites": [["Ba", "4i", 0.1284, 0, 0.2972], ["Sr", "4i", 0.3637, 0, 0.1994], ["Au", "4i", 0.2503, 0, 0.756]], "relaxed_in": "r²SCAN+rVV10", "starting_structure": "a calculated one from the Alexandria database"}, "values": {"mean_charges_e": {"Ba": 0.98, "Sr": 0.83, "Au": -1.81}, "mean_basin_volumes_Å3": {"Ba": 41.7, "Sr": 42.5, "Au": 51.0}}, "ground_state": {"method": "r²SCAN+rVV10", "program": "our DFT code", "energy_above_hull_meV_per_atom": 44, "magnetic_order": "none"}, "notes_on_the_results": {"notes": ["The remaining notes are on the crystal's structure and ground state.", "Another structure of this formula, one built by analogy with a form of SrCaAu, in space group Pbca, lies 33 meV per atom below the crystal."]}, "run_times": {"this_property": ["Our DFT code, r²SCAN+rVV10 single point with Bader charges (6 atoms, 384 k-points): 9 s on 16 vCPUs (AMD EPYC)."]}}